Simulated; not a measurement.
{"formula": "CuS", "space_group": "P6_3/mmc", "property": "phonon spectrum", "method": {"name": "harmonic phonons by finite displacements in r²SCAN", "program": "Our DFT code for the forces and phonopy 4.13 for the interpolation, with our own scripts for the force constants and sums", "known_error": "In our tests of r²SCAN, 11 of 136 crystals with a measured structure had an imaginary mode, and in 7 crystals whose lowest mode was at 20i to 73i cm⁻¹, VASP's lay within 9 cm⁻¹ of it."}, "notes": ["The electrons are smeared by 0.15 eV, which weakens any anomaly that comes from the Fermi surface.", "The zone's boundary is listed only where a wave doubles the cell.", "The k-points can move a metal's low modes far: in our tests a denser mesh raised one by half in one metal, and made a large imaginary one real in another.", "A negative frequency is an imaginary one.", "The remaining notes are on the crystal's structure and ground state.", "A real form can lie above another if it is made at high pressure or temperature. DFT can also misrank two forms, as r²SCAN puts rutile above anatase, and hcp Co above bcc."], "caution": "Some of these results are doubtful; see the notes after them.", "values": {"has_imaginary_modes": null, "highest_frequency_cm-1": 451, "optical_frequencies_at_gamma_cm-1": [-9, -9, 9, 9, 27, 27, 32, 32, 64, 64, 66, 66, 107, 114, 148, 199, 214, 239, 239, 239, 239, 262, 262, 262, 262, 269, 281, 357, 357, 357, 357, 448, 451], "frequencies_at_zone_boundary_cm-1": {"A": [-2, -2, -2, -2, 19, 19, 19, 19, 31, 31, 64, 64, 65, 65, 65, 65, 139, 139, 206, 206, 239, 239, 239, 239, 262, 262, 262, 262, 275, 275, 357, 357, 357, 357, 449, 449], "M": [47, 48, 50, 52, 73, 78, 79, 85, 87, 99, 109, 114, 130, 137, 145, 146, 201, 202, 209, 209, 256, 257, 263, 264, 275, 276, 284, 285, 322, 326, 358, 361, 379, 379, 438, 438], "L": [48, 48, 51, 51, 75, 75, 87, 87, 89, 89, 112, 112, 134, 134, 145, 145, 202, 202, 209, 209, 257, 257, 263, 263, 276, 276, 284, 284, 324, 324, 359, 359, 379, 379, 438, 438]}, "dispersion_cm-1": {"(ζ, 0, 0)": {"ζ = 0": [-9, -9, 0, 0, 0, 9, 9, 27, 27, 32, 32, 64, 64, 66, 66, 107, 115, 148, 199, 214, 239, 239, 239, 239, 262, 262, 262, 262, 269, 281, 357, 357, 357, 357, 448, 451], "ζ = 1/4": [34, 35, 36, 40, 55, 57, 61, 79, 80, 87, 99, 106, 109, 122, 124, 139, 145, 148, 195, 203, 246, 246, 255, 256, 264, 267, 267, 269, 293, 293, 350, 351, 363, 363, 441, 443], "ζ = 1/2": [47, 48, 50, 52, 73, 78, 79, 85, 87, 99, 109, 114, 130, 137, 145, 146, 201, 202, 209, 209, 256, 257, 263, 264, 275, 276, 284, 285, 322, 326, 358, 361, 379, 379, 438, 438]}, "(ζ, ζ, 0)": {"ζ = 0": [-9, -9, 0, 0, 0, 9, 9, 27, 27, 32, 32, 64, 64, 66, 66, 107, 115, 148, 199, 214, 239, 239, 239, 239, 262, 262, 262, 262, 269, 281, 357, 357, 357, 357, 448, 451], "ζ = 1/3*": [49, 49, 90, 90, 102, 102, 105, 107, 109, 109, 109, 110, 136, 136, 144, 145, 199, 200, 213, 213, 262, 262, 274, 274, 275, 275, 306, 306, 308, 308, 355, 355, 391, 394, 436, 438], "ζ = 1/2": [47, 48, 50, 52, 73, 78, 79, 85, 87, 99, 109, 114, 130, 137, 145, 146, 201, 202, 209, 209, 256, 257, 263, 264, 275, 276, 284, 285, 322, 326, 358, 361, 379, 379, 438, 438]}, "(0, 0, ζ)": {"ζ = 0": [-9, -9, 0, 0, 0, 9, 9, 27, 27, 32, 32, 64, 64, 66, 66, 107, 115, 148, 199, 214, 239, 239, 239, 239, 262, 262, 262, 262, 269, 281, 357, 357, 357, 357, 448, 451], "ζ = 1/4": [-9, -9, 5, 5, 11, 11, 25, 25, 27, 32, 37, 64, 64, 65, 65, 89, 127, 145, 201, 211, 239, 239, 239, 239, 262, 262, 262, 262, 271, 279, 357, 357, 357, 357, 448, 450], "ζ = 1/2": [-2, -2, -2, -2, 19, 19, 19, 19, 31, 31, 64, 64, 65, 65, 65, 65, 139, 139, 206, 206, 239, 239, 239, 239, 262, 262, 262, 262, 275, 275, 357, 357, 357, 357, 449, 449]}}, "density_of_states": {"bin_width_cm-1": 25, "percent_of_modes": [1, 9, 6, 13, 8, 9, 1, 4, 4, 3, 14, 7, 4, 0, 8, 3, 0, 6, 0], "percent_imaginary": "<0.1"}, "mean_frequency_cm-1": null, "zero_point_energy_meV_per_atom": null, "vibrational_entropy_J_per_K_mol_atoms": null, "isochoric_heat_capacity_J_per_K_mol_atoms": null}, "measured": ["The measured heat capacity is 23.9 J/(K·mol of atoms), at 298 K (quoted by the CRC Handbook of Chemistry and Physics, 2000).", "The measured standard entropy is 33.7 J/(K·mol of atoms), at 298 K (assessed by Robie and Hemingway, U.S. Geological Survey Bulletin 2131, 1995).", "The measured highest zone-centre phonon that isn't an LO mode is about 475 cm⁻¹, from oscillations in transient reflectivity, on a single crystal (Bykov et al., Laser & Photonics Reviews, 2021).", "A measured heat capacity is at constant pressure, and so tends to lie above one at constant volume. It also includes any share of the spins and of the conduction electrons.", "A measured entropy includes any share of the spins and of the conduction electrons, and what expansion adds, which a value at a fixed volume leaves out.", "A measured frequency includes anharmonicity, which a harmonic one leaves out, and a mode that the measurement doesn't see can lie higher.", "Measured on CuS (P63/mmc): highest zone-centre phonon 475 cm⁻¹ (film, Raman spectroscopy).", "Measured on CuS (hexagonal covellite, P63/mmc): highest zone-centre phonon 471 cm⁻¹ (film, Raman spectroscopy)."], "structure": {"cell": {"a": 3.771, "c": 16.34}, "sites": [["Cu", "2c", "1/3", "2/3", 0.25], ["Cu", "4f", "1/3", "2/3", 0.6071], ["S", "2d", "1/3", "2/3", 0.75], ["S", "4e", 0, 0, 0.0643]], "relaxed_in": "r²SCAN", "starting_structure": "a measured one from the Crystallography Open Database"}, "ground_state": {"method": "r²SCAN", "program": "our DFT code", "energy_above_hull_meV_per_atom": 8, "magnetic_order": "none"}, "notes_on_the_results": {"notes": ["The force constants are from frozen waves at 8 distinct wavevectors, on a superlattice that is at least 15 Å across. The softest waves were calculated again with more k-points. One more wave was calculated, where the interpolation was imaginary.", "It isn't settled whether any mode is imaginary. The lowest calculated mode is 9i cm⁻¹ at Γ. That mode's stiffness is within the calculation's noise of zero. It has 68% of its kinetic energy on Cu and 32% on S, and moves the atoms mostly perpendicular to c.", "The sums over the modes don't count as values, since they need every mode to be real, which is in doubt. With every imaginary mode taken as a real one of the same size, the sums over the zone give a mean frequency of 201 cm⁻¹, a zero-point energy of 37.3 meV per atom, and at 298 K an entropy of 32.6 and a heat capacity of 22.6 J/(K·mol of atoms). The lowest gap in the spectrum runs from 214 to 239 cm⁻¹.", "The dispersion's lines are in the reciprocal axes of the conventional cell, and run from Γ up to the wave that doubles the primitive cell. A point with * is interpolated, which is least sure for the lowest branches, and can make a real mode imaginary. Here the interpolation may well make the lowest modes too soft.", "The remaining notes are on the crystal's structure and ground state.", "The crystal lies 8 meV per atom above another structure of this formula, one from our own calculations in space group R-3m."]}, "run_times": {"this_property": ["Our DFT code, r²SCAN single point, 2 runs (12 atoms): 32 s (676 k-points) and 55 s (768 k-points) on 4 vCPUs (Intel Xeon).", "Our DFT code, r²SCAN single point, 62 runs: from 33 s (12 atoms, 2,400 k-points) to 14 min (48 atoms, 192 k-points) on 16 vCPUs (Intel Xeon), summing to 5.3 h.", "phonopy, phonon spectrum and thermal properties from given force constants (12 atoms): 2 s on 4 vCPUs (AMD EPYC).", "phonopy, phonon density of states from given force constants (12 atoms): 3 s on 4 vCPUs (AMD EPYC).", "phonopy, phonon dispersion from given force constants (12 atoms): 2 s on 4 vCPUs (AMD EPYC).", "Together these used 85 vCPU-hours."]}}